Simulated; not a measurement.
{"formula": "C17H8Fe2O5", "space_group": "P-1", "property": "Mössbauer parameters", "of": {"nucleus": "57Fe"}, "method": {"name": "r²SCAN+rVV10", "program": "dft", "known_error": "In our tests its isomer shifts missed 37 measured ones by 0.07 mm/s on average, and its splittings were typically a quarter off, but far more in FeSi, FeP and FeSe and where d orbitals are nearly degenerate."}, "notes": ["The parameters are for atoms at rest. Velocities are for the γ ray of 14.41 keV. The splitting has the sign of eQVzz, for the excited level's tabulated quadrupole moment Q of +160 mb (Stone, IAEA, INDC(NDS)-0833, 2021). A site's number counts its element's sites in the structure's order.", "The isomer shift is against α-iron, at room temperature, from the density at the nucleus by a straight line that is fitted to the measured shifts of 37 sites.", "The remaining notes are on the crystal's structure and ground state.", "In a crystal of molecules, the gap in r²SCAN+rVV10 was typically 35 to 45% narrower than by G₀W₀ in our tests."], "values": {"sites": {"Fe1": {"isomer_shift_mm_per_s": -0.1, "quadrupole_splitting_mm_per_s": -1.36, "Vzz_1e21_V_per_m2": -7.94, "asymmetry": 0.43, "Vzz_axis": "towards a neighbouring C"}, "Fe2": {"isomer_shift_mm_per_s": 0.04, "quadrupole_splitting_mm_per_s": 1.29, "Vzz_1e21_V_per_m2": 7.71, "asymmetry": 0.15, "Vzz_axis": "at 30° to its shortest bond (to C)"}}, "mean_isomer_shift_mm_per_s": -0.03}, "structure": {"cell": {"a": 7.574, "b": 7.795, "c": 12.818, "alpha": 88.04, "beta": 79.06, "gamma": 69.14}, "sites": [["Fe", "2i", 0.1556, 0.1349, 0.2195], ["Fe", "2i", 0.1916, 0.6281, 0.6683], ["H", "2i", 0.0091, 0.8437, 0.252], ["H", "2i", 0.1533, 0.1724, -0.0047], ["H", "2i", 0.1428, 0.5141, 0.0413], ["H", "2i", 0.2036, 0.8686, 0.074], ["H", "2i", 0.3282, 0.909, 0.5816], ["H", "2i", 0.3696, 0.6907, 0.2158], ["H", "2i", 0.4103, 0.4241, 0.4036], ["H", "2i", 0.4555, 0.2847, 0.9632], ["C", "2i", 0.018, 0.0259, 0.7862], ["C", "2i", 0.0568, 0.1655, 0.0681], ["C", "2i", 0.0892, 0.9887, 0.1135], ["C", "2i", 0.0881, 0.3778, 0.2518], ["C", "2i", 0.1192, 0.6708, 0.5463], ["C", "2i", 0.1337, 0.6917, 0.9092], ["C", "2i", 0.1857, 0.8679, 0.7454], ["C", "2i", 0.2159, 0.5376, 0.964], ["C", "2i", 0.2463, 0.3924, 0.6524], ["C", "2i", 0.2452, 0.7125, 0.8117], ["C", "2i", 0.2381, 0.037, 0.3349], ["C", "2i", 0.327, 0.8232, 0.6492], ["C", "2i", 0.3879, 0.0942, 0.1542], ["C", "2i", 0.3968, 0.4044, 0.9177], ["C", "2i", 0.4194, 0.5781, 0.7614], ["C", "2i", 0.4648, 0.6443, 0.6564], ["C", "2i", 0.4969, 0.4169, 0.8181], ["O", "2i", 0.074, 0.6982, 0.4646], ["O", "2i", 0.133, 0.508, 0.245], ["O", "2i", 0.2854, 0.2368, 0.6413], ["O", "2i", 0.2965, 0.9746, 0.4096], ["O", "2i", 0.4562, 0.9339, 0.8905]], "relaxed_in": "r²SCAN+rVV10", "starting_structure": "a measured one from the Crystallography Open Database"}, "ground_state": {"method": "r²SCAN+rVV10", "program": "dft", "energy_above_hull_meV_per_atom": 314, "magnetic_order": "none"}, "notes_on_the_results": {"notes": ["By Löwdin's projections, Fe1's d orbitals hold 6.89 electrons, and dxy + dx²−y² − (dxz + dyz)/2 − dz² is −0.25, with z along the axis of Vzz; Fe2's d orbitals hold 6.89 electrons, and dxy + dx²−y² − (dxz + dyz)/2 − dz² is +0.35, with z along the axis of Vzz. These counts move charge from anions to cations, so they compare only between sites with like neighbours, and to about 0.03 electron. A positive imbalance makes Vzz more positive, but uneven p orbitals, which aren't counted, often outweigh it.", "The remaining notes are on the crystal's structure and ground state.", "Its volume ends 5% smaller than in the measured structure from which it began. The calculation leaves out thermal and zero-point expansion."]}, "run_times": {"this_property": ["r²SCAN+rVV10 single point with electric field gradients (64 atoms, 75 k-points): 70 s on 16 vCPUs (Intel Xeon).", "r²SCAN+rVV10 single point (64 atoms, 75 k-points): 73 s on 16 vCPUs (Intel Xeon).", "Together these used 38 vCPU-minutes."]}}